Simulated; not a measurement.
{"material": "amorphous Hf₀.₈La₀.₂O₁.₃₈N₀.₃₅ on 4H-SiC", "family": "amorphous insulators on GaN and silicon carbide", "design": {"channel": "4H-SiC", "host": "Hf", "guest": "La", "share": 0.2, "nitrogen": 0.2}, "what": "one periodic stack of amorphous Hf₀.₈La₀.₂O₁.₃₈N₀.₃₅ and 4H-SiC(0001), with two interfaces", "formula": "Hf28La7C120H24N15O56Si120", "method": "Quenched from the melt with the learned potential PET-MAD, and partly relaxed in r²SCAN with the channel's inner planes held. The barriers use this stack's line-up, HSE06 edges for the channel, and dielectric-dependent PBE0 edges for the vibrating glass. The channel is two mirrored halves, whose backs are capped with hydrogen and face each other across a gap.", "check_against_measurements": {"summary": "Barriers for holes were compared with 18 photoemission values from three groups, mostly of simple oxides on GaN. A change of insulator within one group's values was 0.63 eV off, against 1.03 eV for predicting no change, but among the metal oxides alone it was hardly better than predicting no change. Barriers for electrons failed the same check (1.6 eV off, no better than no change), and oxynitrides, the interface's own dipole and the other properties are unchecked.", "properties": {"barrier for holes": {"bar": "missed, with an error in a change of 0.63 eV, where 0.5 was allowed and predicting no change gives 1.03", "least_change_taken_as_resolved": "0.65 eV"}}, "failed": {"barrier for electrons": "an error in a change of 1.63 eV, against a bar of 0.50 and 1.60 for predicting no change"}}, "known_limit": "Against 12 measured cases on GaN and SiC, ten of this method's conduction edges were within about 0.8 eV, as often high as low. MgO's was about 3 eV too low, and that of an oxide of Al and Ti 1.5 eV too high. So a change in the barrier for electrons between insulators was no better than predicting none.", "caveats": ["By our own rule, a cell is partly crystallised if its cations' strongest Bragg peak is over half a perfect crystal's. Glassy ones have 0.15 to 0.4 of it, and some lie between.", "The hybrid's gaps of these glasses can miss those of real films by about 2 eV either way. Silica's is 9.9 eV against a measured 8.9 (Afanas'ev and Stesmans, 2000), and MgO's barriers on GaN are 2.3 eV for holes and 0.1 for electrons, against a measured 1.2 and 2.8 (Supardan and colleagues, 2019)."], "against_photoemission": "This very pair wasn't compared. In the check's HfO₂ on 4H-SiC, the insulator's conduction edge over the channel's valence edge is 0.23 eV above one group's measured value, and the barrier for holes is 0.57 eV above one group's measured value. Nitrogen moves the valence edge, and this design may miss by another amount.", "quench_ps": 13.8, "partly_crystallised": false, "strongest_bragg_peak_of_the_cations": 0.39, "barriers_ev": {"electrons": 0.361, "holes": 1.152}, "r2scan_gap_at_one_k_point_ev": 3.052, "largest_force_left_ev_angstrom": 0.093, "structure_from_learned_potential": {"lattice_angstrom": [[9.228, 5.328, 0.0], [-9.228, 5.328, 0.0], [0.0, 0.0, 44.811]], "sites_fractional": [["Si", 0.9997, 0.5053, 0.6136], ["Si", 0.1637, 0.8308, 0.6145], ["Si", 0.0004, 0.9989, 0.6117], ["Si", 0.1641, 0.3317, 0.61], ["Si", 0.3326, 0.6652, 0.6119], ["Si", 0.3338, 0.1677, 0.6119], ["Si", 0.5029, 0.503, 0.6113], ["Si", 0.6656, 0.834, 0.6085], ["Si", 0.4968, 1.0, 0.6136], ["Si", 0.6687, 0.3355, 0.6147], ["Si", 0.8323, 0.6675, 0.6118], ["Si", 0.8371, 0.1685, 0.6115], ["C", 0.1674, 0.6683, 0.5987], ["C", 0.3304, 0.998, 0.5991], ["C", 0.1663, 0.1657, 0.5974], ["C", 0.3339, 0.4996, 0.5977], ["C", 0.4976, 0.8343, 0.5978], ["C", 0.5022, 0.3351, 0.5987], ["C", 0.6675, 0.6676, 0.597], ["C", 0.8347, 0.0008, 0.5971], ["C", 0.6663, 0.1669, 0.599], ["C", 0.8318, 0.501, 0.5985], ["C", 0.0001, 0.8322, 0.5985], ["C", 0.9998, 0.3372, 0.5977], ["Si", 0.1666, 0.6671, 0.5561], ["Si", 0.3326, 0.9991, 0.5562], ["Si", 0.1667, 0.1662, 0.5553], ["Si", 0.3334, 0.4999, 0.5553], ["Si", 0.499, 0.8339, 0.5554], ["Si", 0.5008, 0.3336, 0.5559], ["Si", 0.667, 0.6663, 0.5549], ["Si", 0.8338, 0.0005, 0.555], ["Si", 0.6663, 0.1669, 0.5562], ["Si", 0.8328, 0.4997, 0.556], ["Si", 0.0004, 0.8329, 0.5558], ["Si", 0.9996, 0.3344, 0.5555], ["C", 0.1667, 0.5, 0.5414], ["C", 0.3333, 0.8333, 0.5414], ["C", 0.1667, 1.0, 0.5414], ["C", 0.3333, 0.3333, 0.5414], ["C", 0.5, 0.6667, 0.5414], ["C", 0.5, 0.1667, 0.5414], ["C", 0.6667, 0.5, 0.5414], ["C", 0.8333, 0.8333, 0.5414], ["C", 0.6667, 1.0, 0.5414], ["C", 0.8333, 0.3333, 0.5414], ["C", 0.0, 0.6667, 0.5414], ["C", 0.0, 0.1667, 0.5414], ["Si", 0.1667, 0.5, 0.4992], ["Si", 0.3333, 0.8333, 0.4992], ["Si", 0.1667, 1.0, 0.4992], ["Si", 0.3333, 0.3333, 0.4992], ["Si", 0.5, 0.6667, 0.4992], ["Si", 0.5, 0.1667, 0.4992], ["Si", 0.6667, 0.5, 0.4992], ["Si", 0.8333, 0.8333, 0.4992], ["Si", 0.6667, 1.0, 0.4992], ["Si", 0.8333, 0.3333, 0.4992], ["Si", 0.0, 0.6667, 0.4992], ["Si", 0.0, 0.1667, 0.4992], ["C", 0.1667, 0.6667, 0.4851], ["C", 0.3333, 0.0, 0.4851], ["C", 0.1667, 0.1667, 0.4851], ["C", 0.3333, 0.5, 0.4851], ["C", 0.5, 0.8333, 0.4851], ["C", 0.5, 0.3333, 0.4851], ["C", 0.6667, 0.6667, 0.4851], ["C", 0.8333, 0.0, 0.4851], ["C", 0.6667, 0.1667, 0.4851], ["C", 0.8333, 0.5, 0.4851], ["C", 0.0, 0.8333, 0.4851], ["C", 0.0, 0.3333, 0.4851], ["Si", 0.1667, 0.6667, 0.443], ["Si", 0.3333, 0.0, 0.443], ["Si", 0.1667, 0.1667, 0.443], ["Si", 0.3333, 0.5, 0.443], ["Si", 0.5, 0.8333, 0.443], ["Si", 0.5, 0.3333, 0.443], ["Si", 0.6667, 0.6667, 0.443], ["Si", 0.8333, 0.0, 0.443], ["Si", 0.6667, 0.1667, 0.443], ["Si", 0.8333, 0.5, 0.443], ["Si", 0.0, 0.8333, 0.443], ["Si", 0.0, 0.3333, 0.443], ["C", 1.0, 0.5, 0.4291], ["C", 0.1667, 0.8333, 0.4291], ["C", 0.0, 0.0, 0.4291], ["C", 0.1667, 0.3333, 0.4291], ["C", 0.3333, 0.6667, 0.4291], ["C", 0.3333, 0.1667, 0.4291], ["C", 0.5, 0.5, 0.4291], ["C", 0.6667, 0.8333, 0.4291], ["C", 0.5, 1.0, 0.4291], ["C", 0.6667, 0.3333, 0.4291], ["C", 0.8333, 0.6667, 0.4291], ["C", 0.8333, 0.1667, 0.4291], ["Si", 1.0, 0.5, 0.3868], ["Si", 0.1667, 0.8333, 0.3868], ["Si", 0.0, 0.0, 0.3868], ["Si", 0.1667, 0.3333, 0.3868], ["Si", 0.3333, 0.6667, 0.3868], ["Si", 0.3333, 0.1667, 0.3868], ["Si", 0.5, 0.5, 0.3868], ["Si", 0.6667, 0.8333, 0.3868], ["Si", 0.5, 1.0, 0.3868], ["Si", 0.6667, 0.3333, 0.3868], ["Si", 0.8333, 0.6667, 0.3868], ["Si", 0.8333, 0.1667, 0.3868], ["C", 0.1667, 0.6667, 0.3727], ["C", 0.3333, 0.0, 0.3727], ["C", 0.1667, 0.1667, 0.3727], ["C", 0.3333, 0.5, 0.3727], ["C", 0.5, 0.8333, 0.3727], ["C", 0.5, 0.3333, 0.3727], ["C", 0.6667, 0.6667, 0.3727], ["C", 0.8333, 0.0, 0.3727], ["C", 0.6667, 0.1667, 0.3727], ["C", 0.8333, 0.5, 0.3727], ["C", 0.0, 0.8333, 0.3727], ["C", 0.0, 0.3333, 0.3727], ["H", 0.1667, 0.6667, 0.3488], ["H", 0.3333, 0.0, 0.3488], ["H", 0.1667, 0.1667, 0.3488], ["H", 0.3333, 0.5, 0.3488], ["H", 0.5, 0.8333, 0.3488], ["H", 0.5, 0.3333, 0.3488], ["H", 0.6667, 0.6667, 0.3488], ["H", 0.8333, 0.0, 0.3488], ["H", 0.6667, 0.1667, 0.3488], ["H", 0.8333, 0.5, 0.3488], ["H", 0.0, 0.8333, 0.3488], ["H", 0.0, 0.3333, 0.3488], ["Si", 0.9983, 0.4984, 0.9999], ["Si", 0.165, 0.8306, 0.9994], ["Si", 0.0052, 0.002, 0.9976], ["Si", 0.1683, 0.3308, 0.9999], ["Si", 0.3329, 0.6694, 0.9982], ["Si", 0.3373, 0.1659, 0.0002], ["Si", 0.4951, 0.4998, 0.9983], ["Si", 0.6654, 0.8354, 0.999], ["Si", 0.5026, 0.9987, 0.0006], ["Si", 0.6647, 0.3334, 0.0005], ["Si", 0.8326, 0.6684, 0.001], ["Si", 0.8349, 0.1689, 0.0002], ["C", 0.1658, 0.6656, 0.0135], ["C", 0.3346, 0.9984, 0.0133], ["C", 0.1694, 0.1655, 0.0133], ["C", 0.3313, 0.5007, 0.0132], ["C", 0.5003, 0.8328, 0.014], ["C", 0.4991, 0.335, 0.0137], ["C", 0.6635, 0.6671, 0.0128], ["C", 0.8355, 0.0005, 0.0125], ["C", 0.6677, 0.1675, 0.014], ["C", 0.8319, 0.5003, 0.014], ["C", 0.0004, 0.8353, 0.0138], ["C", 0.0019, 0.3326, 0.0137], ["Si", 0.1666, 0.6664, 0.0558], ["Si", 0.3334, 0.9996, 0.056], ["Si", 0.167, 0.1662, 0.056], ["Si", 0.3329, 0.5002, 0.0557], ["Si", 0.5, 0.8329, 0.0561], ["Si", 0.4996, 0.3339, 0.0561], ["Si", 0.6656, 0.6668, 0.0558], ["Si", 0.8339, 0.9998, 0.0556], ["Si", 0.667, 0.1668, 0.0563], ["Si", 0.8332, 0.5002, 0.0562], ["Si", 0.0002, 0.8341, 0.056], ["Si", 0.0006, 0.3333, 0.0561], ["C", 0.1667, 0.5, 0.0701], ["C", 0.3333, 0.8333, 0.0701], ["C", 0.1667, 1.0, 0.0701], ["C", 0.3333, 0.3333, 0.0701], ["C", 0.5, 0.6667, 0.0701], ["C", 0.5, 0.1667, 0.0701], ["C", 0.6667, 0.5, 0.0701], ["C", 0.8333, 0.8333, 0.0701], ["C", 0.6667, 1.0, 0.0701], ["C", 0.8333, 0.3333, 0.0701], ["C", 0.0, 0.6667, 0.0701], ["C", 0.0, 0.1667, 0.0701], ["Si", 0.1667, 0.5, 0.1124], ["Si", 0.3333, 0.8333, 0.1124], ["Si", 0.1667, 1.0, 0.1124], ["Si", 0.3333, 0.3333, 0.1124], ["Si", 0.5, 0.6667, 0.1124], ["Si", 0.5, 0.1667, 0.1124], ["Si", 0.6667, 0.5, 0.1124], ["Si", 0.8333, 0.8333, 0.1124], ["Si", 0.6667, 1.0, 0.1124], ["Si", 0.8333, 0.3333, 0.1124], ["Si", 0.0, 0.6667, 0.1124], ["Si", 0.0, 0.1667, 0.1124], ["C", 0.1667, 0.6667, 0.1265], ["C", 0.3333, 0.0, 0.1265], ["C", 0.1667, 0.1667, 0.1265], ["C", 0.3333, 0.5, 0.1265], ["C", 0.5, 0.8333, 0.1265], ["C", 0.5, 0.3333, 0.1265], ["C", 0.6667, 0.6667, 0.1265], ["C", 0.8333, 0.0, 0.1265], ["C", 0.6667, 0.1667, 0.1265], ["C", 0.8333, 0.5, 0.1265], ["C", 0.0, 0.8333, 0.1265], ["C", 0.0, 0.3333, 0.1265], ["Si", 0.1667, 0.6667, 0.1686], ["Si", 0.3333, 0.0, 0.1686], ["Si", 0.1667, 0.1667, 0.1686], ["Si", 0.3333, 0.5, 0.1686], ["Si", 0.5, 0.8333, 0.1686], ["Si", 0.5, 0.3333, 0.1686], ["Si", 0.6667, 0.6667, 0.1686], ["Si", 0.8333, 0.0, 0.1686], ["Si", 0.6667, 0.1667, 0.1686], ["Si", 0.8333, 0.5, 0.1686], ["Si", 0.0, 0.8333, 0.1686], ["Si", 0.0, 0.3333, 0.1686], ["C", 1.0, 0.5, 0.1825], ["C", 0.1667, 0.8333, 0.1825], ["C", 0.0, 0.0, 0.1825], ["C", 0.1667, 0.3333, 0.1825], ["C", 0.3333, 0.6667, 0.1825], ["C", 0.3333, 0.1667, 0.1825], ["C", 0.5, 0.5, 0.1825], ["C", 0.6667, 0.8333, 0.1825], ["C", 0.5, 1.0, 0.1825], ["C", 0.6667, 0.3333, 0.1825], ["C", 0.8333, 0.6667, 0.1825], ["C", 0.8333, 0.1667, 0.1825], ["Si", 1.0, 0.5, 0.2248], ["Si", 0.1667, 0.8333, 0.2248], ["Si", 0.0, 0.0, 0.2248], ["Si", 0.1667, 0.3333, 0.2248], ["Si", 0.3333, 0.6667, 0.2248], ["Si", 0.3333, 0.1667, 0.2248], ["Si", 0.5, 0.5, 0.2248], ["Si", 0.6667, 0.8333, 0.2248], ["Si", 0.5, 1.0, 0.2248], ["Si", 0.6667, 0.3333, 0.2248], ["Si", 0.8333, 0.6667, 0.2248], ["Si", 0.8333, 0.1667, 0.2248], ["C", 0.1667, 0.6667, 0.2388], ["C", 0.3333, 0.0, 0.2388], ["C", 0.1667, 0.1667, 0.2388], ["C", 0.3333, 0.5, 0.2388], ["C", 0.5, 0.8333, 0.2388], ["C", 0.5, 0.3333, 0.2388], ["C", 0.6667, 0.6667, 0.2388], ["C", 0.8333, 0.0, 0.2388], ["C", 0.6667, 0.1667, 0.2388], ["C", 0.8333, 0.5, 0.2388], ["C", 0.0, 0.8333, 0.2388], ["C", 0.0, 0.3333, 0.2388], ["H", 0.1667, 0.6667, 0.2627], ["H", 0.3333, 0.0, 0.2627], ["H", 0.1667, 0.1667, 0.2627], ["H", 0.3333, 0.5, 0.2627], ["H", 0.5, 0.8333, 0.2627], ["H", 0.5, 0.3333, 0.2627], ["H", 0.6667, 0.6667, 0.2627], ["H", 0.8333, 0.0, 0.2627], ["H", 0.6667, 0.1667, 0.2627], ["H", 0.8333, 0.5, 0.2627], ["H", 0.0, 0.8333, 0.2627], ["H", 0.0, 0.3333, 0.2627], ["N", 0.7828, 0.0434, 0.8406], ["Hf", 0.041, 0.1449, 0.6802], ["N", 0.3188, 0.0662, 0.8451], ["N", 0.6153, 0.2147, 0.8393], ["O", 0.513, 0.5255, 0.6486], ["N", 0.2521, 0.8762, 0.792], ["O", 0.046, 0.065, 0.8597], ["Hf", 0.9803, 0.6734, 0.6816], ["N", 0.2564, 0.3969, 0.7501], ["N", 0.917, 0.1752, 0.9055], ["N", 0.9914, 0.5191, 0.6515], ["O", 0.2849, 0.5529, 0.8469], ["O", 0.1237, 0.7836, 0.7161], ["O", 0.1544, 0.9696, 0.9095], ["Hf", 0.6835, 0.0066, 0.6705], ["O", 0.6026, 0.4842, 0.8775], ["O", 0.2509, 0.2864, 0.6942], ["Hf", 0.4819, 0.269, 0.8603], ["Hf", 0.4481, 0.0334, 0.8124], ["O", 0.9946, 0.2875, 0.699], ["O", 0.1757, 0.3198, 0.9623], ["N", 0.7078, 0.2776, 0.9088], ["Hf", 0.7219, 0.1375, 0.8748], ["O", 0.0036, 0.0016, 0.6481], ["O", 0.8319, 0.7077, 0.7063], ["Hf", 0.2866, 0.3852, 0.7964], ["O", 0.9161, 0.6258, 0.9086], ["O", 0.6334, 0.7131, 0.7563], ["O", 0.627, 0.7371, 0.8504], ["O", 0.8321, 0.6744, 0.9642], ["O", 0.8264, 0.6761, 0.6494], ["O", 0.1524, 0.8249, 0.9633], ["O", 0.0564, 0.0539, 0.7213], ["O", 0.4088, 0.2043, 0.9048], ["La", 0.8444, 0.2525, 0.8066], ["Hf", 0.4937, 0.1766, 0.6753], ["O", 0.1921, 0.6165, 0.7545], ["O", 0.5063, 0.5999, 0.7028], ["La", 0.9, 0.5784, 0.8579], ["N", 0.4452, 0.9633, 0.9046], ["Hf", 0.415, 0.6352, 0.7437], ["O", 0.1642, 0.741, 0.8579], ["O", 0.8115, 0.9944, 0.766], ["O", 0.4461, 0.6414, 0.9069], ["Hf", 0.1013, 0.7392, 0.7643], ["Hf", 0.8576, 0.3465, 0.676], ["O", 0.0912, 0.2961, 0.8107], ["Hf", 0.8424, 0.0091, 0.9348], ["Hf", 0.8383, 0.8519, 0.74], ["O", 0.4895, 0.8543, 0.7324], ["Hf", 0.2136, 0.1637, 0.9314], ["O", 0.8764, 0.2698, 0.7532], ["O", 0.0353, 0.5935, 0.8039], ["N", 0.8526, 0.1664, 0.6503], ["O", 0.8992, 0.7912, 0.8422], ["Hf", 0.273, 0.931, 0.88], ["N", 0.341, 0.6801, 0.9602], ["O", 0.2539, 0.5663, 0.7046], ["Hf", 0.8391, 0.9123, 0.8672], ["O", 0.8983, 0.3456, 0.8569], ["La", 0.0923, 0.3032, 0.8668], ["O", 0.9822, 0.4805, 0.9641], ["O", 0.3884, 0.6192, 0.7915], ["La", 0.0984, 0.9908, 0.8146], ["La", 0.6326, 0.8385, 0.8044], ["O", 0.6519, 0.3236, 0.9639], ["N", 0.4923, 0.9972, 0.6532], ["O", 0.4466, 0.8667, 0.8305], ["O", 0.9358, 0.4974, 0.7099], ["O", 0.6065, 0.0678, 0.7805], ["Hf", 0.5227, 0.1487, 0.9323], ["O", 0.4839, 0.4959, 0.9616], ["O", 0.3499, 0.1646, 0.9624], ["O", 0.5124, 0.9985, 0.9634], ["O", 0.8562, 0.8488, 0.9104], ["O", 0.335, 0.6542, 0.6488], ["Hf", 0.4956, 0.8335, 0.9309], ["N", 0.7598, 0.9253, 0.7026], ["Hf", 0.2571, 0.2022, 0.7355], ["La", 0.6637, 0.5074, 0.9285], ["O", 0.1639, 0.3267, 0.6468], ["O", 0.6613, 0.8317, 0.6457], ["O", 0.1053, 0.4714, 0.9112], ["O", 0.8377, 0.1723, 0.9628], ["O", 0.4008, 0.382, 0.8362], ["Hf", 0.3283, 0.4816, 0.6738], ["O", 0.6764, 0.9379, 0.9019], ["O", 0.1497, 0.8172, 0.6519], ["O", 0.3437, 0.1701, 0.6484], ["O", 0.2716, 0.3405, 0.9056], ["N", 0.0182, 0.0099, 0.9581], ["Hf", 0.4664, 0.5661, 0.8659], ["O", 0.4062, 0.1667, 0.7161], ["N", 0.6714, 0.3315, 0.6537], ["O", 0.2774, 0.1947, 0.7817], ["Hf", 0.2424, 0.6876, 0.8208], ["Hf", 0.9974, 0.8033, 0.9351], ["Hf", 0.0697, 0.4194, 0.7348], ["O", 0.6698, 0.1481, 0.7014], ["Hf", 0.6856, 0.7088, 0.6783], ["O", 0.9665, 0.8218, 0.7692], ["La", 0.3214, 0.8058, 0.6905], ["Hf", 0.6939, 0.0574, 0.7412], ["O", 0.6641, 0.8527, 0.9614], ["Hf", 0.9067, 0.3416, 0.9295], ["Hf", 0.2749, 0.4996, 0.9344]]}, "structure_after_r2scan": {"lattice_angstrom": [[9.228, 5.328, 0.0], [-9.228, 5.328, 0.0], [0.0, 0.0, 44.811]], "sites_fractional": [["Si", 0.9998, 0.5051, 0.6133], ["Si", 0.1638, 0.8307, 0.6143], ["Si", 0.0008, 0.999, 0.6116], ["Si", 0.1646, 0.3316, 0.6101], ["Si", 0.3328, 0.6651, 0.612], ["Si", 0.334, 0.1676, 0.6119], ["Si", 0.5028, 0.5027, 0.6113], ["Si", 0.6656, 0.8333, 0.6086], ["Si", 0.4965, 0.9993, 0.6136], ["Si", 0.6689, 0.3351, 0.6144], ["Si", 0.8325, 0.6675, 0.6116], ["Si", 0.8376, 0.168, 0.6117], ["C", 0.1679, 0.6683, 0.5986], ["C", 0.3304, 0.9982, 0.599], ["C", 0.1667, 0.1658, 0.5974], ["C", 0.3339, 0.4994, 0.5977], ["C", 0.4979, 0.8337, 0.5978], ["C", 0.5021, 0.335, 0.5986], ["C", 0.6675, 0.6674, 0.5969], ["C", 0.8347, 0.0001, 0.5971], ["C", 0.6667, 0.1664, 0.5991], ["C", 0.8321, 0.5011, 0.5983], ["C", 0.0003, 0.8323, 0.5984], ["C", 0.0004, 0.3369, 0.5978], ["Si", 0.1667, 0.6671, 0.5561], ["Si", 0.3325, 0.999, 0.5562], ["Si", 0.1668, 0.1662, 0.5554], ["Si", 0.3333, 0.4998, 0.5554], ["Si", 0.499, 0.8338, 0.5555], ["Si", 0.5008, 0.3337, 0.556], ["Si", 0.667, 0.6663, 0.5549], ["Si", 0.8339, 0.0004, 0.5551], ["Si", 0.6664, 0.1667, 0.5563], ["Si", 0.8327, 0.4997, 0.556], ["Si", 0.0005, 0.833, 0.5558], ["Si", 0.9997, 0.3343, 0.5556], ["C", 0.1667, 0.5, 0.5414], ["C", 0.3333, 0.8333, 0.5414], ["C", 0.1667, 1.0, 0.5414], ["C", 0.3333, 0.3333, 0.5414], ["C", 0.5, 0.6667, 0.5414], ["C", 0.5, 0.1667, 0.5414], ["C", 0.6667, 0.5, 0.5414], ["C", 0.8333, 0.8333, 0.5414], ["C", 0.6667, 1.0, 0.5414], ["C", 0.8333, 0.3333, 0.5414], ["C", 0.0, 0.6667, 0.5414], ["C", 0.0, 0.1667, 0.5414], ["Si", 0.1667, 0.5, 0.4992], ["Si", 0.3333, 0.8333, 0.4992], ["Si", 0.1667, 1.0, 0.4992], ["Si", 0.3333, 0.3333, 0.4992], ["Si", 0.5, 0.6667, 0.4992], ["Si", 0.5, 0.1667, 0.4992], ["Si", 0.6667, 0.5, 0.4992], ["Si", 0.8333, 0.8333, 0.4992], ["Si", 0.6667, 1.0, 0.4992], ["Si", 0.8333, 0.3333, 0.4992], ["Si", 0.0, 0.6667, 0.4992], ["Si", 0.0, 0.1667, 0.4992], ["C", 0.1667, 0.6667, 0.4851], ["C", 0.3333, 0.0, 0.4851], ["C", 0.1667, 0.1667, 0.4851], ["C", 0.3333, 0.5, 0.4851], ["C", 0.5, 0.8333, 0.4851], ["C", 0.5, 0.3333, 0.4851], ["C", 0.6667, 0.6667, 0.4851], ["C", 0.8333, 0.0, 0.4851], ["C", 0.6667, 0.1667, 0.4851], ["C", 0.8333, 0.5, 0.4851], ["C", 0.0, 0.8333, 0.4851], ["C", 0.0, 0.3333, 0.4851], ["Si", 0.1667, 0.6667, 0.443], ["Si", 0.3333, 0.0, 0.443], ["Si", 0.1667, 0.1667, 0.443], ["Si", 0.3333, 0.5, 0.443], ["Si", 0.5, 0.8333, 0.443], ["Si", 0.5, 0.3333, 0.443], ["Si", 0.6667, 0.6667, 0.443], ["Si", 0.8333, 0.0, 0.443], ["Si", 0.6667, 0.1667, 0.443], ["Si", 0.8333, 0.5, 0.443], ["Si", 0.0, 0.8333, 0.443], ["Si", 0.0, 0.3333, 0.443], ["C", 1.0, 0.5, 0.4291], ["C", 0.1667, 0.8333, 0.4291], ["C", 0.0, 0.0, 0.4291], ["C", 0.1667, 0.3333, 0.4291], ["C", 0.3333, 0.6667, 0.4291], ["C", 0.3333, 0.1667, 0.4291], ["C", 0.5, 0.5, 0.4291], ["C", 0.6667, 0.8333, 0.4291], ["C", 0.5, 1.0, 0.4291], ["C", 0.6667, 0.3333, 0.4291], ["C", 0.8333, 0.6667, 0.4291], ["C", 0.8333, 0.1667, 0.4291], ["Si", 1.0, 0.5, 0.3868], ["Si", 0.1667, 0.8333, 0.3868], ["Si", 0.0, 0.0, 0.3868], ["Si", 0.1667, 0.3333, 0.3868], ["Si", 0.3333, 0.6667, 0.3868], ["Si", 0.3333, 0.1667, 0.3868], ["Si", 0.5, 0.5, 0.3868], ["Si", 0.6667, 0.8333, 0.3868], ["Si", 0.5, 1.0, 0.3868], ["Si", 0.6667, 0.3333, 0.3868], ["Si", 0.8333, 0.6667, 0.3868], ["Si", 0.8333, 0.1667, 0.3868], ["C", 0.1667, 0.6667, 0.3727], ["C", 0.3333, 0.0, 0.3727], ["C", 0.1667, 0.1667, 0.3727], ["C", 0.3333, 0.5, 0.3727], ["C", 0.5, 0.8333, 0.3727], ["C", 0.5, 0.3333, 0.3727], ["C", 0.6667, 0.6667, 0.3727], ["C", 0.8333, 0.0, 0.3727], ["C", 0.6667, 0.1667, 0.3727], ["C", 0.8333, 0.5, 0.3727], ["C", 0.0, 0.8333, 0.3727], ["C", 0.0, 0.3333, 0.3727], ["H", 0.1667, 0.6667, 0.3488], ["H", 0.3333, 0.0, 0.3488], ["H", 0.1667, 0.1667, 0.3488], ["H", 0.3333, 0.5, 0.3488], ["H", 0.5, 0.8333, 0.3488], ["H", 0.5, 0.3333, 0.3488], ["H", 0.6667, 0.6667, 0.3488], ["H", 0.8333, 0.0, 0.3488], ["H", 0.6667, 0.1667, 0.3488], ["H", 0.8333, 0.5, 0.3488], ["H", 0.0, 0.8333, 0.3488], ["H", 0.0, 0.3333, 0.3488], ["Si", 0.998, 0.4977, 0.9999], ["Si", 0.1642, 0.8295, 0.9994], ["Si", 0.0045, 0.0012, 0.9975], ["Si", 0.168, 0.3304, 0.9999], ["Si", 0.3322, 0.6684, 0.9982], ["Si", 0.3367, 0.1654, 0.0003], ["Si", 0.4953, 0.4989, 0.9984], ["Si", 0.6646, 0.8349, 0.9991], ["Si", 0.5017, 0.9981, 0.0005], ["Si", 0.6642, 0.3327, 0.0003], ["Si", 0.8321, 0.6676, 0.0009], ["Si", 0.8343, 0.1685, 0.0002], ["C", 0.1653, 0.6649, 0.0135], ["C", 0.3337, 0.9977, 0.0133], ["C", 0.1689, 0.1651, 0.0133], ["C", 0.3313, 0.5, 0.0132], ["C", 0.4997, 0.8325, 0.014], ["C", 0.4989, 0.3342, 0.0138], ["C", 0.6635, 0.6668, 0.0128], ["C", 0.835, 0.0003, 0.0124], ["C", 0.6671, 0.1669, 0.0139], ["C", 0.8316, 0.4996, 0.0139], ["C", 0.9999, 0.8344, 0.0138], ["C", 0.0016, 0.332, 0.0138], ["Si", 0.1665, 0.6662, 0.0557], ["Si", 0.3332, 0.9993, 0.0559], ["Si", 0.1669, 0.1661, 0.0559], ["Si", 0.3328, 0.5001, 0.0556], ["Si", 0.4998, 0.8328, 0.056], ["Si", 0.4996, 0.3338, 0.056], ["Si", 0.6655, 0.6667, 0.0557], ["Si", 0.8339, 0.9997, 0.0555], ["Si", 0.6668, 0.1667, 0.0562], ["Si", 0.833, 0.5, 0.0561], ["Si", 0.0, 0.8339, 0.0559], ["Si", 0.0006, 0.3332, 0.056], ["C", 0.1667, 0.5, 0.0701], ["C", 0.3333, 0.8333, 0.0701], ["C", 0.1667, 1.0, 0.0701], ["C", 0.3333, 0.3333, 0.0701], ["C", 0.5, 0.6667, 0.0701], ["C", 0.5, 0.1667, 0.0701], ["C", 0.6667, 0.5, 0.0701], ["C", 0.8333, 0.8333, 0.0701], ["C", 0.6667, 1.0, 0.0701], ["C", 0.8333, 0.3333, 0.0701], ["C", 0.0, 0.6667, 0.0701], ["C", 0.0, 0.1667, 0.0701], ["Si", 0.1667, 0.5, 0.1124], ["Si", 0.3333, 0.8333, 0.1124], ["Si", 0.1667, 1.0, 0.1124], ["Si", 0.3333, 0.3333, 0.1124], ["Si", 0.5, 0.6667, 0.1124], ["Si", 0.5, 0.1667, 0.1124], ["Si", 0.6667, 0.5, 0.1124], ["Si", 0.8333, 0.8333, 0.1124], ["Si", 0.6667, 1.0, 0.1124], ["Si", 0.8333, 0.3333, 0.1124], ["Si", 0.0, 0.6667, 0.1124], ["Si", 0.0, 0.1667, 0.1124], ["C", 0.1667, 0.6667, 0.1265], ["C", 0.3333, 0.0, 0.1265], ["C", 0.1667, 0.1667, 0.1265], ["C", 0.3333, 0.5, 0.1265], ["C", 0.5, 0.8333, 0.1265], ["C", 0.5, 0.3333, 0.1265], ["C", 0.6667, 0.6667, 0.1265], ["C", 0.8333, 0.0, 0.1265], ["C", 0.6667, 0.1667, 0.1265], ["C", 0.8333, 0.5, 0.1265], ["C", 0.0, 0.8333, 0.1265], ["C", 0.0, 0.3333, 0.1265], ["Si", 0.1667, 0.6667, 0.1686], ["Si", 0.3333, 0.0, 0.1686], ["Si", 0.1667, 0.1667, 0.1686], ["Si", 0.3333, 0.5, 0.1686], ["Si", 0.5, 0.8333, 0.1686], ["Si", 0.5, 0.3333, 0.1686], ["Si", 0.6667, 0.6667, 0.1686], ["Si", 0.8333, 0.0, 0.1686], ["Si", 0.6667, 0.1667, 0.1686], ["Si", 0.8333, 0.5, 0.1686], ["Si", 0.0, 0.8333, 0.1686], ["Si", 0.0, 0.3333, 0.1686], ["C", 1.0, 0.5, 0.1825], ["C", 0.1667, 0.8333, 0.1825], ["C", 0.0, 0.0, 0.1825], ["C", 0.1667, 0.3333, 0.1825], ["C", 0.3333, 0.6667, 0.1825], ["C", 0.3333, 0.1667, 0.1825], ["C", 0.5, 0.5, 0.1825], ["C", 0.6667, 0.8333, 0.1825], ["C", 0.5, 1.0, 0.1825], ["C", 0.6667, 0.3333, 0.1825], ["C", 0.8333, 0.6667, 0.1825], ["C", 0.8333, 0.1667, 0.1825], ["Si", 1.0, 0.5, 0.2248], ["Si", 0.1667, 0.8333, 0.2248], ["Si", 0.0, 0.0, 0.2248], ["Si", 0.1667, 0.3333, 0.2248], ["Si", 0.3333, 0.6667, 0.2248], ["Si", 0.3333, 0.1667, 0.2248], ["Si", 0.5, 0.5, 0.2248], ["Si", 0.6667, 0.8333, 0.2248], ["Si", 0.5, 1.0, 0.2248], ["Si", 0.6667, 0.3333, 0.2248], ["Si", 0.8333, 0.6667, 0.2248], ["Si", 0.8333, 0.1667, 0.2248], ["C", 0.1667, 0.6667, 0.2388], ["C", 0.3333, 0.0, 0.2388], ["C", 0.1667, 0.1667, 0.2388], ["C", 0.3333, 0.5, 0.2388], ["C", 0.5, 0.8333, 0.2388], ["C", 0.5, 0.3333, 0.2388], ["C", 0.6667, 0.6667, 0.2388], ["C", 0.8333, 0.0, 0.2388], ["C", 0.6667, 0.1667, 0.2388], ["C", 0.8333, 0.5, 0.2388], ["C", 0.0, 0.8333, 0.2388], ["C", 0.0, 0.3333, 0.2388], ["H", 0.1667, 0.6667, 0.2627], ["H", 0.3333, 0.0, 0.2627], ["H", 0.1667, 0.1667, 0.2627], ["H", 0.3333, 0.5, 0.2627], ["H", 0.5, 0.8333, 0.2627], ["H", 0.5, 0.3333, 0.2627], ["H", 0.6667, 0.6667, 0.2627], ["H", 0.8333, 0.0, 0.2627], ["H", 0.6667, 0.1667, 0.2627], ["H", 0.8333, 0.5, 0.2627], ["H", 0.0, 0.8333, 0.2627], ["H", 0.0, 0.3333, 0.2627], ["N", 0.7843, 0.042, 0.8407], ["Hf", 0.0434, 0.1467, 0.6799], ["N", 0.3178, 0.0633, 0.845], ["N", 0.6143, 0.2113, 0.8394], ["O", 0.513, 0.5248, 0.6485], ["N", 0.2502, 0.874, 0.7917], ["O", 0.0467, 0.0626, 0.8599], ["Hf", 0.9798, 0.6735, 0.6813], ["N", 0.2585, 0.3971, 0.7501], ["N", 0.9175, 0.1743, 0.9058], ["N", 0.9907, 0.5168, 0.6513], ["O", 0.2846, 0.5491, 0.8462], ["O", 0.1228, 0.7828, 0.7157], ["O", 0.1535, 0.9683, 0.9095], ["Hf", 0.6838, 0.0063, 0.6705], ["O", 0.6032, 0.4839, 0.8773], ["O", 0.2534, 0.2869, 0.6942], ["Hf", 0.4819, 0.267, 0.8606], ["Hf", 0.4459, 0.0321, 0.8118], ["O", 0.9974, 0.2885, 0.6991], ["O", 0.1764, 0.3195, 0.9623], ["N", 0.7062, 0.2744, 0.9087], ["Hf", 0.7201, 0.1353, 0.8746], ["O", 0.0053, 0.002, 0.6481], ["O", 0.8316, 0.7078, 0.7062], ["Hf", 0.288, 0.3848, 0.7965], ["O", 0.915, 0.6258, 0.9084], ["O", 0.6352, 0.7128, 0.7564], ["O", 0.6259, 0.736, 0.8505], ["O", 0.831, 0.6737, 0.9642], ["O", 0.8265, 0.6756, 0.6491], ["O", 0.1513, 0.823, 0.9633], ["O", 0.0572, 0.0541, 0.7215], ["O", 0.4086, 0.2061, 0.9051], ["La", 0.8453, 0.2515, 0.8066], ["Hf", 0.4952, 0.1765, 0.675], ["O", 0.1924, 0.6162, 0.7547], ["O", 0.5073, 0.5989, 0.7027], ["La", 0.8975, 0.5761, 0.8576], ["N", 0.4381, 0.9597, 0.9049], ["Hf", 0.4178, 0.6357, 0.7436], ["O", 0.1621, 0.7359, 0.8577], ["O", 0.8126, 0.9945, 0.7658], ["O", 0.4461, 0.6411, 0.9068], ["Hf", 0.0977, 0.7359, 0.7648], ["Hf", 0.8591, 0.3462, 0.6761], ["O", 0.0919, 0.2896, 0.8105], ["Hf", 0.8407, 0.0077, 0.9351], ["Hf", 0.8419, 0.8543, 0.7397], ["O", 0.4891, 0.8534, 0.7325], ["Hf", 0.213, 0.1631, 0.9315], ["O", 0.8771, 0.2707, 0.7533], ["O", 0.0335, 0.5901, 0.8036], ["N", 0.8542, 0.1661, 0.6505], ["O", 0.8976, 0.7908, 0.8414], ["Hf", 0.2684, 0.9261, 0.8796], ["N", 0.341, 0.6774, 0.9602], ["O", 0.2559, 0.5667, 0.7048], ["Hf", 0.8403, 0.9101, 0.8671], ["O", 0.8982, 0.3456, 0.8568], ["La", 0.0918, 0.3022, 0.8668], ["O", 0.9844, 0.4799, 0.9641], ["O", 0.3896, 0.6201, 0.7914], ["La", 0.0974, 0.9947, 0.8141], ["La", 0.6333, 0.8383, 0.8041], ["O", 0.6514, 0.3234, 0.9637], ["N", 0.4915, 0.9959, 0.6532], ["O", 0.4436, 0.8658, 0.83], ["O", 0.9345, 0.497, 0.7096], ["O", 0.6066, 0.0641, 0.7808], ["Hf", 0.5199, 0.1468, 0.9323], ["O", 0.4852, 0.4943, 0.9617], ["O", 0.3475, 0.1632, 0.9626], ["O", 0.5106, 0.9972, 0.9634], ["O", 0.8531, 0.8473, 0.9105], ["O", 0.3353, 0.654, 0.6488], ["Hf", 0.4934, 0.832, 0.9311], ["N", 0.7586, 0.9242, 0.7025], ["Hf", 0.2592, 0.2018, 0.7351], ["La", 0.6629, 0.5064, 0.9285], ["O", 0.1655, 0.3268, 0.6469], ["O", 0.6617, 0.8321, 0.6458], ["O", 0.105, 0.4704, 0.9111], ["O", 0.8378, 0.1718, 0.9629], ["O", 0.4024, 0.3797, 0.836], ["Hf", 0.3294, 0.4823, 0.6737], ["O", 0.6738, 0.942, 0.9024], ["O", 0.1492, 0.8161, 0.6517], ["O", 0.3458, 0.1708, 0.6483], ["O", 0.2725, 0.3407, 0.9054], ["N", 0.0174, 0.0075, 0.9581], ["Hf", 0.466, 0.5646, 0.8659], ["O", 0.4089, 0.1671, 0.716], ["N", 0.6725, 0.3298, 0.6535], ["O", 0.283, 0.1971, 0.7815], ["Hf", 0.2422, 0.6857, 0.8204], ["Hf", 0.997, 0.8026, 0.9353], ["Hf", 0.0722, 0.4195, 0.7349], ["O", 0.6704, 0.1476, 0.7012], ["Hf", 0.6858, 0.7073, 0.678], ["O", 0.9674, 0.8237, 0.7696], ["La", 0.3212, 0.8059, 0.6908], ["Hf", 0.6953, 0.0583, 0.7411], ["O", 0.663, 0.8528, 0.9616], ["Hf", 0.9062, 0.3399, 0.9295], ["Hf", 0.274, 0.4983, 0.9342]]}, "definitions": "The barrier for holes is the channel's valence edge less the insulator's, and that for electrons is the insulator's conduction edge less the channel's. By our own rule, the glass's valence edge passes over one filled level for every 20 anions, which in oxides usually puts it 0.2 to 0.7 eV under the highest, and with nitrogen can put it further. Its conduction edge passes over up to as many empty levels that are spread over fewer than ten atoms.", "run_times": ["r²SCAN and HSE06 on the channel's crystal (8 atoms): 8 s on 16 vCPUs (Intel Xeon).", "melt, quench and vibrations of the glass with PET-MAD, 6 runs (98 atoms): 1,783 to 2,175 s each on 4 vCPUs (AMD EPYC).", "r²SCAN relaxation of the glass in the DFT code, 6 runs (98 atoms): 280 to 659 s each on 16 vCPUs (AMD EPYC, Intel Xeon).", "levels of the glass in the DFT code, once with HSE06 and twice with dielectric-dependent PBE0, 6 runs (98 atoms): 668 to 1,405 s each on 16 vCPUs (AMD EPYC, Intel Xeon).", "melt and quench of the insulator on the channel with PET-MAD, 10 runs (274 atoms): 1,277 to 2,899 s each on 16 vCPUs (AMD EPYC).", "r²SCAN relaxation of the stack in the DFT code, 10 runs (370 atoms): 274 to 670 s each on 16 vCPUs (AMD EPYC, Intel Xeon)."]}